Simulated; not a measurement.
{"formula": "Zr2Ni6Zn", "space_group": "P-3m1", "property": "electric field gradients and quadrupole couplings", "method": {"name": "r²SCAN", "program": "our DFT code", "known_error": "In our tests on 74 crystals, 83 quadrupole couplings of various elements lay typically 10% from the measured ones, and within 25% four times in five, though small ones can be far off."}, "notes": ["The gradients are for atoms at rest. Vzz is the tensor's principal value of largest size. A coupling is the size of eQVzz/h, for the isotope's tabulated quadrupole moment Q (Stone, IAEA, INDC(NDS)-0833, 2021).", "The gradient at Ni is less sure than the known error says. In our repeats of gradients over 0.3 × 10²¹ V/m² that passed our other checks, our DFT code's and VASP's sizes differed by over a quarter at 17 of 48 sites of Ni and 12 of 44 of Ir, against 4% of all others."], "caution": "Some of these results are doubtful; see the notes after them.", "values": {"sites": {"Zr": {"Vzz_1e21_V_per_m2": 0.95, "asymmetry": 0.0, "isotope": "91Zr", "quadrupole_coupling_size_MHz": 4.04, "highest_NQR_line_MHz": 1.21}, "Ni": {"Vzz_1e21_V_per_m2": 3.16, "asymmetry": 0.59, "isotope": "61Ni", "quadrupole_coupling_size_MHz": 12.4, "highest_NQR_line_MHz": 6.54}, "Zn": {"Vzz_1e21_V_per_m2": -4.04, "asymmetry": 0.0, "Vzz_axis": "along c", "isotope": "67Zn", "quadrupole_coupling_size_MHz": 11.9, "highest_NQR_line_MHz": 3.58}}}, "structure": {"cell": {"a": 5.044, "c": 5.406}, "sites": [["Zr", "2d", "1/3", "2/3", 0.1631], ["Ni", "6i", 0.1757, 0.8243, 0.6698], ["Zn", "1a", 0, 0, 0]], "relaxed_in": "r²SCAN", "starting_structure": "a calculated one from the Alexandria database"}, "ground_state": {"method": "r²SCAN", "program": "our DFT code", "energy_above_hull_meV_per_atom": 92, "magnetic_order": "none"}, "notes_on_the_results": {"notes": ["At Zr and Ni, a coarser mesh of k-points may change the gradient by up to a quarter, or by 0.04 × 10²¹ V/m² where it is small."]}, "run_times": {"this_property": ["Our DFT code, r²SCAN single point with electric field gradients, 2 runs (9 atoms): 22 s (1,764 k-points) and 40 s (3,840 k-points) on 16 vCPUs (Intel Xeon)."]}}